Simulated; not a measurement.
{"formula": "Rb2NaBiBr6", "space_group": "P2_1/c", "property": "refractive index and optical absorption", "method": {"name": "r²SCAN+rVV10 by independent particles, moved to HSE06's gap, without excitons, local fields, phonons or spin–orbit coupling", "program": "dft", "known_error": "In our tests on 54 crystals with direct gaps over 1.2 eV, it missed the refractive index measured below the gap by 3% on average, while Abbe numbers were about a quarter too high, and absorption near the edge was often only half the measured."}, "notes": ["The onsets share the error of HSE06's gap. In our tests on 56 compounds of Tl, Pb or Bi, HSE06 without spin–orbit coupling missed the measured gap by 0.5 eV on average, and was usually too wide.", "Coordinates of k are in the reciprocal axes of the conventional cell.", "The remaining notes are on the crystal's structure and ground state.", "Without spin–orbit coupling, the gap in r²SCAN+rVV10 of a compound of Pb, Bi or Po can be far wider than the real one, as it is in PbTe and Bi₂Te₃.", "With spin–orbit coupling a gap in r²SCAN+rVV10 is usually too narrow, so it needn't be nearer the real one than the gap without."], "caution": "Some of these results are doubtful; see the notes after them.", "values": {"refractive_index_at_long_wavelengths": 1.92, "electronic_permittivity": 3.68, "refractive_index_at_589_nm": 1.99, "birefringence_at_long_wavelengths": 0.009, "birefringence_at_589_nm": 0.009, "abbe_number": 16, "onset_of_direct_absorption_at_1_per_μm_eV": 4.26, "onset_above_band_gap_eV": 0.16, "onset_of_direct_absorption_at_10_per_μm_eV": 4.36, "direct_absorption_at_589_nm_per_μm": 0, "efficiency_of_an_ideal_solar_cell_0.5_μm_thick_by_direct_absorption_percent": 0.0}, "structure": {"cell": {"a": 7.598, "b": 8.121, "c": 13.428, "beta": 123.96}, "sites": [["Rb", "4e", 0.2207, 0.0811, 0.7501], ["Na", "2a", 0, 0, 0], ["Bi", "2d", 0.5, 0, 0.5], ["Br", "4e", 0.145, 0.19, 0.4554], ["Br", "4e", 0.2726, 0.6986, 0.4579], ["Br", "4e", 0.3408, 0.012, 0.251]], "relaxed_in": "r²SCAN+rVV10", "starting_structure": "a calculated one from the Alexandria database"}, "ground_state": {"method": "r²SCAN+rVV10", "program": "dft", "energy_above_hull_meV_per_atom": 7, "magnetic_order": "none"}, "notes_on_the_results": {"notes": ["Every transition is moved up by 0.44 eV, which makes the least direct gap 4.25 eV, as in HSE06. The band gap in HSE06 is 4.09 eV, and without phonons nothing is absorbed between the two.", "The transition across r²SCAN+rVV10's least direct gap, at the zone-boundary point k = (0.5, 0, 0), is allowed: its Kane energy 2|p|²/m is 1.44 eV, as a mean over polarisations. That is summed over the 2 transitions within about 0.03 eV of the lowest. Another strong transition lies only 0.09 eV higher, and isn't counted.", "The polarisations' onsets lie close together: their spread, from where one reaches 1 per μm to where all do, is 0.07 eV.", "Up to 11 eV, the mean ε₂, smoothed by 0.1 eV, has peaks of 7.0 at 4.9 eV, 6.3 at 5.7 eV and 4.7 at 8.7 eV.", "Spin–orbit coupling, which is left out, narrows the least direct gap by 1.05 eV, and may move the onsets by as much.", "The remaining notes are on the crystal's structure and ground state.", "Learned potentials relaxed some other structures of this formula and put them higher, and DFT didn't calculate them, so one may still be lower."]}, "run_times": {"this_property": ["HSE06 single point with band energies (20 atoms, 8 k-points, bands at 6 k-points): 53 s on 16 vCPUs (Intel Xeon).", "r²SCAN+rVV10 single point with independent-particle optics (20 atoms, 24 k-points, 12-point k-mesh for the optics, 201 bands, k·p interpolation between the k-points): 2.1 min on 4 vCPUs (Intel Xeon).", "r²SCAN+rVV10 single point with independent-particle optics (20 atoms, 24 k-points, 1 k-point for the optics, 55 empty bands): 35 s on 16 vCPUs (Intel Xeon).", "Together these used 32 vCPU-minutes."]}}